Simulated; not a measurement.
{"step": "SiI3CH3* → CH3* + SiI3*", "face": "hexagonal MoSi₂(10-11)", "about": "Part of a network of reactions for the thermal atomic layer deposition of MoSi2 on itself. The slab was cut from the crystal at rev-vdW-DF2's lattice (a = 4.612, c = 6.600 Å), and is 6.8 Å thick, with its lowest 45% of atoms held and Si outermost. In rev-vdW-DF2 it had the lowest surface energy, by only 0.7%, of 24 endings of 6 low-index faces that aren't polar, each in its smallest cell, at chemical potentials midway between those of the film's equilibria with its two neighbouring solids. In rev-vdW-DF2's tests of this slab with Cl, CO and an adatom, a finer k-mesh than the energies' moved an energy of adsorption by up to 0.02 eV (1.5%), a wider cell (where the site was the same) by 0.02 eV (1.3%), and more held layers by 0.03 eV (2.0%), where the percentages are of those energies' mean size. The solid MoSi2 of a cycle's reactions is the usual form, against which this one's static energy is +0.028 eV an atom in rev-vdW-DF2. The film is taken to be this form of the crystal, though it may grow in another, or be amorphous.", "method": "Plane-wave PAW DFT in our DFT code. rev-vdW-DF2 made the structures and vibrations, from starts that learned potentials proposed, and r²SCAN+rVV10, optB88-vdW and RPBE are single points on those structures. optB88-vdW is close kin to rev-vdW-DF2, so their agreement shows little, and RPBE has no dispersion, so it binds large fragments too weakly. A star marks what is adsorbed. Each fragment is alone in its cell on a clean face, where a film that grows is crowded and rough. Energies are electronic, with no zero-point energy unless they say so. The slab is Mo18Si42, with its lowest 27 atoms held, in a cell of 1.07 nm² by 25 Å, with a dipole correction. Its k-mesh is 2×2 shifted for structures and 3×3 for energies, which are extrapolated from a Gaussian smearing of 0.2 eV. Each energy had a search for lower electronic states. rev-vdW-DF2's also tested for a magnet, and the other methods have spin only where it found one. Wavenumbers are with the slab held still, so by the reduced mass the stretch of a bond to one of its atoms is too low, by up to about half where that atom is much the lighter. Reactants and products are each at their lowest found, and apart, from runs that aren't among those timed here. For a metal complex that any cycle doses, a whole silane, H2, O2, O3 and N2O, that is only among the forms in which it lands from the gas. Free molecules and solids were relaxed in rev-vdW-DF2 too, in cells and meshes of their own, and each method has one cutoff for them and the slab. Atoms count as bonded within 1.22 times the sum of their covalent radii plus 0.1 Å, and hollows of different stacking aren't told apart.", "search": "The learned potential PET-MAD began 18 scans and 40 guesses with the bonds half made, and refined the lowest, which it also tried at 24 other places. Another learned potential climbed from 32 copies of the lowest tops. DFT tried 4 of the lowest paths, and a lower one may exist. Moves between sites and conformers are taken to be faster than the step. One calculator jumped between all these structures, which is the likely cause of any warning on its trajectory's energy.", "known_errors": ["Against 15 barriers of small molecules on Ru, Rh, Ir and NiAl, derived from measurements (three are those of functionals that match molecular beams, one of them RPBE), the mean absolute error was 0.41 eV (46% of the mean size) in rev-vdW-DF2, 0.50 (55%) in r²SCAN+rVV10, 0.35 (39%) in optB88-vdW and 0.16 (18%) in RPBE. On average rev-vdW-DF2 put the 7 from the gas 0.56 eV (77%) too low, the 5 splittings on the surface 0.29 eV (31%) too low and the 3 recombinations 0.28 eV (22%) too high. In rev-vdW-DF2, 29 differences between them of over 0.2 eV (0.87 on average) were 58% off, and 86% had the right sign. So rev-vdW-DF2 missed our pass mark (0.2 eV and 25%, with differences under 50% off and 85% right in sign). RPBE met it. Trends between faces are barely tested. No measured case had a halogen, a precursor or a large ligand, or was on Mo or a silicide.", "A random 162 steps were searched again on PET-MAD alone, about three times as hard and from another seed. In rev-vdW-DF2 its top was over 0.1 eV lower (about 14% of a typical barrier) in 24, and that much higher in 11. Only 10 of the lower ones were converged saddles that lead to the products, and those were at most 0.5 eV lower.", "As a test of the program alone, VASP made r²SCAN+rVV10 single points on the same structures for 1099 steps of smaller fragments without spin. Its barriers differed from our DFT code's by a mean 0.004 eV (0.6% of their mean size), and by at most 0.03."], "outcome": "The top is a saddle that was converged on DFT's forces, with a negative curvature along its mode. DFT relaxations from its two sides gave the structures before and after it. Those could stop at 0.05 eV/Å, so either may be a shelf and no true minimum.", "top_above_the_reactants_eV": {"rev-vdW-DF2": 1.59, "r²SCAN+rVV10": 1.78, "optB88-vdW": 1.6, "RPBE": 1.59, "range": "0.19 eV, 12% of their mean size (0.19 eV without RPBE)"}, "top_above_the_free_molecule_eV": {"rev-vdW-DF2": 0.87, "r²SCAN+rVV10": 1.06, "optB88-vdW": 0.76, "RPBE": 1.85, "range": "1.09 eV, 96% of their mean size (0.30 eV without RPBE)", "signs": "agree"}, "rates": {"about": "By transition-state theory, at kT/h over the highest in free energy of the top and the two sides, with no tunnelling, diffusion or count of equivalent paths. Where two fragments meet, a constant is per site, and is to be multiplied by both coverages. The adsorbate's atoms vibrate harmonically on a rigid slab, with imaginary modes and those under 50 cm⁻¹ raised to that, which understates the entropy of what is loosely bound.", "°C": [200, 300, 400], "forward": {"rev-vdW-DF2_zero_point_change_to_the_top_eV": -0.05, "rev-vdW-DF2_prefactor_over_the_top_at_300_°C_per_s": "6.0e+12", "log10_rate_constant_per_s": {"rev-vdW-DF2": [-3.6, -0.7, 1.3], "r²SCAN+rVV10": [-5.7, -2.4, -0.2], "optB88-vdW": [-3.8, -0.9, 1.2], "RPBE": [-3.7, -0.8, 1.3], "range": [2.1, 1.7, 1.5], "range_without_RPBE": [2.1, 1.7, 1.5]}}, "backward": {"rev-vdW-DF2_zero_point_change_to_the_top_eV": -0.02, "rev-vdW-DF2_prefactor_over_the_top_at_300_°C_per_s": "5.8e+12", "log10_rate_constant_per_s": {"rev-vdW-DF2": [-14.2, -9.5, -6.2], "r²SCAN+rVV10": [-17.3, -12.1, -8.4], "optB88-vdW": [-12.1, -7.7, -4.7], "RPBE": [-6.4, -3.0, -0.7], "range": [10.9, 9.1, 7.7], "range_without_RPBE": [5.2, 4.4, 3.7]}}, "from_the_gas": {"about": "Of an ideal gas that is trapped at every collision, and then either leaves or takes this step, on 15 sites a nm².", "collisions_per_site_and_s_at_10_Pa": [3900.0, 3600.0, 3300.0], "log10_chance_per_collision": {"rev-vdW-DF2": [-14.1, -12.4, -11.1], "r²SCAN+rVV10": [-16.1, -14.0, -12.5], "optB88-vdW": [-13.0, -11.4, -10.3], "RPBE": [-24.6, -21.0, -18.4], "range": [11.6, 9.6, 8.1], "range_without_RPBE": [3.1, 2.6, 2.2]}}}, "in_rev-vdW-DF2": {"apart": {"SiI3CH3*": "no bond to the slab", "CH3*": "C to 1 Si", "SiI3*": "Si to 1 Mo and 2 Si; I to 1 Si; I to 1 Mo and 1 Si"}, "along_the_path": {"before": {"eV_against_the_top_on_the_structures_mesh": -1.51, "parting_C1–Si5_Å": 1.86, "bonded": "no bond to the slab"}, "top": {"eV_against_the_top_on_the_structures_mesh": 0.0, "parting_C1–Si5_Å": 2.52, "bonded": "C to 1 Si"}, "after": {"eV_against_the_top_on_the_structures_mesh": -1.1, "parting_C1–Si5_Å": 3.42, "bonded": "C to 1 Si; Si to 1 Mo and 2 Si; I to 1 Si (×2)"}}, "at_the_top": {"bonds_to_the_slab_Å": {"C1–Si(s)": [2.08]}, "own_bonds_Å": {"C1–H2": 1.09, "C1–H3": 1.1, "C1–H4": 1.1, "Si5–I6": 2.49, "Si5–I7": 2.52, "Si5–I8": 2.49}, "bader_charge_e": -0.36, "bader_charges_e": {"C1": -0.57, "H2": 0.05, "H3": 0.05, "H4": 0.06, "Si5": 1.15, "I6": -0.37, "I7": -0.36, "I8": -0.36}, "work_function_eV": {"clean": 5.07, "with_it": 4.95}, "largest_move_of_a_slab_atom_Å": 0.15, "wavenumbers_cm-1": "241i 8 10 13 25 33 41 61 65 117 177 215 251 277 342 367 856 887 944 1300 1343 2859 3027 3082", "structure_Å": "C1 0.00 0.00 1.48; H2 0.96 -0.48 1.66; H3 0.01 1.08 1.24; H4 -0.84 -0.34 2.10; Si5 0.63 1.31 3.54; I6 -1.24 2.91 3.85; I7 2.73 2.62 3.07; I8 0.96 -0.15 5.53; Si(s) -0.53 -0.58 -0.45"}}, "notes": ["SiI3CH3* is taken as it lands from the gas, with no full bond from its Si to the slab. A form with one may be much lower, and may be the one in which it lands on another face.", "In RPBE the reactant lies above the free molecule at this structure, so that method's rates here mean little."], "notes_on_the_results": {"doubts": ["SiI3* moves an atom of the slab by 0.9 Å, so it doesn't simply lie on the face as that was cut."]}, "run_times": ["a search for a fragment's poses with the learned potential PET-MAD (68 atoms): 445 s on 16 vCPUs (AMD EPYC).", "a search for a step's saddles with the learned potential PET-MAD (68 atoms): 1,070 s on 16 vCPUs (Intel Xeon).", "rev-vdW-DF2 search for a saddle and its ends in our DFT code, with the learned potential PET-MAD choosing the steps, 2 runs (68 atoms): 467 to 897 s each on 16 vCPUs (AMD EPYC).", "rev-vdW-DF2 relaxation of a slab in our DFT code (60 atoms): 35 s on 16 vCPUs (Intel Xeon).", "rev-vdW-DF2 single point on a slab in our DFT code, with a search for lower electronic states, 3 runs (60 to 68 atoms): 21 to 165 s each on 16 vCPUs (AMD EPYC, Intel Xeon).", "r²SCAN+rVV10 single point on a slab in our DFT code, with a search for lower electronic states, 2 runs (60 to 68 atoms): 94 to 229 s each on 16 vCPUs (Intel Xeon).", "optB88-vdW single point on a slab in our DFT code, with a search for lower electronic states, 2 runs (60 to 68 atoms): 38 to 48 s each on 16 vCPUs (AMD EPYC, Intel Xeon).", "RPBE single point on a slab in our DFT code, with a search for lower electronic states, 2 runs (60 to 68 atoms): 33 to 37 s each on 16 vCPUs (AMD EPYC, Intel Xeon).", "searches for saddles and their ends with a learned potential, and not DFT (68 atoms): 28 s on one shared H100.", "rev-vdW-DF2 force constants of an adsorbate by finite differences in our DFT code, 2 runs (68 atoms): 291 to 321 s each on 16 vCPUs (AMD EPYC)."]}